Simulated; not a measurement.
{"formula": "Ac6CmO12", "space_group": "R-3", "property": "refractive index and optical absorption", "method": {"name": "r²SCAN by independent particles, moved to HSE06's gap, without excitons, local fields, phonons or spin–orbit coupling", "program": "dft", "known_error": "We have no test on magnets, and in our tests on 54 other crystals with direct gaps over 1.2 eV, it missed the refractive index measured below the gap by 3% on average."}, "notes": ["The onsets share the error of HSE06's gap. We have no test on such magnets, and in our tests on four magnetic dioxides of actinides HSE06 missed the measured gap by 0.3 eV on average.", "Coordinates of k are in the reciprocal axes of the conventional cell.", "The remaining notes are on the crystal's structure and ground state.", "Nearly all the compounds of Cm from which the hull is built are copies of like elements' compounds, so a missing competing phase is likelier than usual.", "A partly filled 5f shell has several states in r²SCAN, and a calculation can end in one that is up to 0.1 eV per atom above the lowest, with another gap and another ranking of the magnetic orders.", "The ground state's moments on curium are the spins alone, without the orbital moments that spin–orbit coupling brings. The real moments on curium, and their order, may be quite different, or they may vanish.", "r²SCAN puts the filled 5f levels of curium too high and the empty ones too low, so the real gap may be much wider than r²SCAN's, as it was by 1.5 to 2 eV in our tests of three dioxides.", "r²SCAN can choose the wrong magnetic order, or give one to a crystal that really has none."], "caution": "Some of these results are doubtful; see the notes after them.", "structure": {"cell": {"a": 10.797, "c": 10.31}, "sites": [["Ac", "18f", 0.0463, 0.2537, 0.6488], ["Cm", "3a", 0, 0, 0], ["O", "18f", 0.038, 0.2277, 0.4051], ["O", "18f", 0.0429, 0.1862, 0.8951]], "relaxed_in": "r²SCAN", "starting_structure": "a guess, made by putting other elements into another crystal's structure, with its cell estimated from like compounds, by learned potentials and a fit to DFT's volumes"}, "values": {"refractive_index_at_long_wavelengths": 2.19, "electronic_permittivity": 4.8, "refractive_index_at_589_nm": 2.45, "refractive_index_at_589_nm_by_polarisation": {"across c": 2.44, "along c": 2.46}, "birefringence_at_long_wavelengths": 0.034, "birefringence_at_589_nm": 0.02, "abbe_number": null, "onset_of_direct_absorption_at_1_per_μm_eV": 1.68, "onset_above_band_gap_eV": 0.08, "onset_of_direct_absorption_at_10_per_μm_eV": 2.55, "direct_absorption_at_589_nm_per_μm": 4.7, "efficiency_of_an_ideal_solar_cell_0.5_μm_thick_by_direct_absorption_percent": 27.1}, "ground_state": {"method": "r²SCAN", "program": "dft", "energy_above_hull_meV_per_atom": 8, "magnetic_order": "ferromagnetic", "kind_of_order_is_decided_in_this_method": false}, "notes_on_the_results": {"notes": ["Every transition is moved up by 0.82 eV, which makes the least direct gap 1.63 eV, as in HSE06. The band gap in HSE06 is 1.60 eV, and without phonons nothing is absorbed between the two.", "The transition across r²SCAN's least direct gap, at the zone-boundary point k = (0.5, 0.5, 0), is forbidden or nearly so: its Kane energy 2|p|²/m is under 0.01 eV. The first transition at that point whose mean Kane energy is 1 eV or more lies 2.53 eV higher.", "The polarisations' onsets lie close together: their spread, from where one reaches 1 per μm to where all do, is 0.05 eV.", "Up to 9 eV, the mean ε₂, smoothed by 0.1 eV, has peaks of 2.6 at 3.0 eV, 2.7 at 4.3 eV and 3.1 at 7.4 eV.", "Light of 589 nm lies above the direct gap, so the index there is the real part of a complex one, which we haven't tested and which can change fast with the wavelength. The mean index rises by 0.0548 from 656 to 486 nm, for an Abbe number of 26.4, which doesn't count, since the crystal absorbs at or near those wavelengths.", "Sunlight (AM1.5G) offers 25.4 mA/cm² above the band gap of 1.60 eV, of which a film 500 nm thick on a mirror, with no reflection at its front, absorbs 22.6. With only the radiative loss of a perfect absorber with that gap, a film's efficiency would be 27.1%. That is as uncertain as the absorption near the edge.", "The shift exceeds the gap that it corrects, so the strength of the absorption near the edge is uncertain. Where that absorption is strong, the index is uncertain too, even at long wavelengths. In a magnet one shift for all transitions is crude, and those within an ion's own shell, which colour many such crystals, are missing. If p, d or f levels of Cm form a band edge, spin–orbit coupling mixes them, which can brighten a weak or forbidden transition, though not one that parity forbids. r²SCAN misplaces the f levels of Cm, so the transitions from or to them are unreliable.", "The remaining notes are on the crystal's structure and ground state.", "The magnetic order is undecided, since the lowest states are too close to rank with confidence. The spins lie 7.1 Å or more apart and hardly couple, so they would be paramagnetic at all but the lowest temperatures.", "The gap depends on the order: in r²SCAN and on the same k-points, another state, with opposed spins and no net moment, has a gap that is 0.05 eV wider."]}, "run_times": {"this_property": ["HSE06 single point with band energies (19 atoms, 3×3×3 k-mesh, bands at 3 k-points, spin-polarised): 5.4 min on 32 vCPUs (AMD EPYC).", "PBEsol+U single point, 4 runs (19 atoms, 2×2×2 k-mesh, spin-polarised): 7 to 19 s each on 4 vCPUs (AMD EPYC), summing to 48 s.", "PBEsol+U search for the lowest filling of the orbitals (19 atoms, 2×2×2 k-mesh, spin-polarised, light settings): 1.7 min on 4 vCPUs (AMD EPYC).", "HSE06 single point (19 atoms, 3×3×3 k-mesh, spin-polarised): 69 s on 32 vCPUs (AMD EPYC).", "r²SCAN single point with independent-particle optics, 2 runs (19 atoms, 128 k-points, spin-polarised): 1.8 min (1 k-point for the optics, 111 empty bands) and 84 min (153 empty bands, k·p interpolation between the k-points) on 16 vCPUs (Intel Xeon).", "Together these used 27 vCPU-hours."]}}